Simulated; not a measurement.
{"formula": "Sr2PbTe3", "space_group": "Immm", "property": "refractive index and optical absorption", "method": {"name": "r²SCAN with spin–orbit coupling, by independent particles, with the shift that would give HSE06's gap without the coupling, and without excitons, local fields or phonons", "program": "dft", "known_error": "In our tests it missed 15 measured gaps of compounds of Tl, Pb or Bi by 0.4 eV on average, mostly too low, and eight refractive indices were 4% too high."}, "notes": ["Each transition is smeared by 0.1 eV, which limits how well an onset is placed.", "The remaining notes are on the crystal's structure and ground state.", "Without spin–orbit coupling, the gap in r²SCAN+rVV10 of a compound of Pb, Bi or Po can be far wider than the real one, as it is in PbTe and Bi₂Te₃.", "With spin–orbit coupling a gap in r²SCAN+rVV10 is usually too narrow, so it needn't be nearer the real one than the gap without."], "structure": {"cell": {"a": 4.678, "b": 6.607, "c": 14.062}, "sites": [["Sr", "4i", 0, 0, 0.3336], ["Pb", "2a", 0, 0, 0], ["Te", "2d", 0.5, 0, 0.5], ["Te", "4j", 0.5, 0, 0.1641]], "relaxed_in": "r²SCAN+rVV10", "starting_structure": "a calculated one from the Alexandria database"}, "values": {"refractive_index_at_long_wavelengths": 2.97, "electronic_permittivity": 8.84, "refractive_index_at_589_nm": 3.65, "refractive_index_at_589_nm_by_polarisation": {"along a": 3.52, "along b": 4.14, "along c": 3.3}, "birefringence_at_long_wavelengths": 0.407, "birefringence_at_589_nm": 0.842, "abbe_number": null, "onset_of_direct_absorption_at_1_per_μm_eV": 1.84, "onset_above_band_gap_eV": 0.08, "onset_of_direct_absorption_at_10_per_μm_eV": 1.9, "direct_absorption_at_589_nm_per_μm": 32, "efficiency_of_an_ideal_solar_cell_0.5_μm_thick_by_direct_absorption_percent": 24.9}, "ground_state": {"method": "r²SCAN+rVV10", "program": "dft", "energy_above_hull_meV_per_atom": 14, "magnetic_order": "none"}, "notes_on_the_results": {"notes": ["Every transition is moved up by 0.20 eV, which without the coupling would make the least direct gap 2.21 eV, as in HSE06. The coupling narrows r²SCAN's least direct gap by 0.37 eV, to 1.64 eV, which the shift makes 1.84 eV. It narrows r²SCAN's band gap by 0.44 eV, and the same change turns the 2.20 eV in HSE06 into 1.76 eV.", "The absorption at 589 nm is rough: near that height above the edge, a sum on this k-mesh without the coupling is up to 30% off the converged absorption.", "Some polarisation reaches 1 per μm at 1.84 eV, and at 1.94 eV all of them do, a spread of 0.10 eV. By axis, it is first reached at 1.89 eV along a, 1.84 eV along b and 1.94 eV along c.", "Up to 9 eV, the mean ε₂, smoothed by 0.1 eV, has peaks of 10 at 2.1 eV and 12 at 4.1 eV.", "Light of 589 nm lies above the direct gap, so the index there is the real part of a complex one, which we haven't tested and which can change fast with the wavelength. The mean index doesn't rise from 656 nm to 486, where it is 4.13 and 3.23, so it has no Abbe number.", "The mean indices, the absorption, its onsets and the efficiency are from n and k averaged over the three principal polarisations, whose permittivities are the eigenvalues of the complex tensor. The electronic permittivity is the mean of those eigenvalues in the static limit, and so needn't be the mean index squared. At 589 nm the three polarisations have indices of 3.30, 3.52 and 4.14, and coefficients 4πk/λ of 1.8, 3.8 and 89 per μm. Where the polarisations differ much, a real film or powder can be far from their mean, depending on its grains' size and orientation. Strong transitions at lower photon energies push at least one polarisation's ε₁ near or below zero there. Local fields and those transitions' lifetimes would move and weaken that resonance, so the values at this wavelength are only rough.", "Sunlight (AM1.5G) offers 20.8 mA/cm² above the band gap of 1.76 eV, of which a film 500 nm thick on a mirror, with no reflection at its front, absorbs 18.6 by direct transitions. With only the radiative loss of a perfect absorber with that gap, a film's efficiency would be 24.9%.", "Without the coupling, by the same functional and shift, absorption would reach 1 per μm at 2.21 eV, which is 0.01 eV above its band gap of 2.20 eV; the spread between polarisations would be 0.57 eV; the index at 589 nm would be 3.57; a film's efficiency would be 18.4%."]}, "run_times": {"this_property": ["r²SCAN single point, 2 runs (6 atoms): 8 s (48 k-points) and 12 s (200 k-points) on 4 vCPUs (Intel Xeon).", "r²SCAN single point with band energies, 4 runs (6 atoms, 48 k-points): from 11 s (bands at 30 k-points) to 17 s (bands at 79 k-points) on 4 vCPUs (Intel Xeon), summing to 54 s.", "HSE06 single point with band energies (6 atoms, 48 k-points, bands at 4 k-points): 12 s on 16 vCPUs (Intel Xeon).", "r²SCAN+SOC single point with band energies (6 atoms, 48 k-points, with a search for the band edges over many further k-points): 15 s on 16 vCPUs (Intel Xeon).", "r²SCAN+SOC single point with independent-particle optics (6 atoms, 72 k-points, 4,608-point k-mesh for the optics, 178 bands): 9.6 min on 16 vCPUs (Intel Xeon).", "r²SCAN single point with independent-particle optics (6 atoms, 72 k-points, 4,608-point k-mesh for the optics, 89 bands): 56 s on 16 vCPUs (Intel Xeon).", "r²SCAN single point with independent-particle optics (6 atoms, 72 k-points, 89 bands, k·p interpolation between the k-points): 56 s on 4 vCPUs (Intel Xeon).", "Together these used 3.1 vCPU-hours."]}}